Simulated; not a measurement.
{"formula": "SiO2", "space_group": "Cc", "property": "orbital make-up of the electronic states", "method": {"name": "r²SCAN, with Löwdin's projections of the states", "program": "our DFT code", "known_error": "In our tests on 61 crystals, our DFT code and VASP agreed within 0.05 eV on a centre and 1 point on a share nine times in ten, but another choice of orbitals often changes a share by 10 to 60% of itself, and typically moves a centre by 0.1 eV, or by 0.3 for an early metal's d and 0.7 for a metal's p."}, "notes": ["Our DFT code projects the states on free atoms' orbitals, made orthogonal by Löwdin's method, and our own script averages over energy, so counts and shares are approximate.", "A shell's centre is the mean energy of the middle 80% of its filled states, over all its element's atoms, and its marks are the means around their 10% and 90% points. Its count includes its share of the bonds, so a formally empty shell has one too.", "What a shell has below the lowest energy that is counted, as in the 2s bands of N, O and F, is left out, so its count can be short.", "Energies are from the valence-band top, and states are counted down to −12 eV. A shell may have gaps between its marks, so its centre is a mean and needn't be a level. Weight in a distant band can pull a mark far out, and the centre too.", "The shares of the highest filled and the lowest empty state are means over any states that are degenerate with them. Those within 0.3 eV can differ, since a flatter band nearby can outweigh that state.", "The remaining notes are on the crystal's structure and ground state.", "A real form can lie above another if it is made at high pressure or temperature. DFT can also misrank two forms, as r²SCAN puts rutile above anatase, and hcp Co above bcc.", "The gap in r²SCAN is typically 20 to 30% too narrow, by our tests."], "caution": "Some of these results are doubtful; see the notes after them.", "structure": {"cell": {"a": 18.546, "b": 5.013, "c": 23.824, "beta": 105.89}, "sites": [["Si", "4a", 0, 0.0393, 0], ["Si", "4a", 0.0224, 0.4466, 0.2408], ["Si", "4a", 0.0267, 0.0542, 0.8155], ["Si", "4a", 0.0955, 0.4615, 0.5345], ["Si", "4a", 0.1437, 0.4416, 0.6708], ["Si", "4a", 0.1815, 0.0621, 0.3987], ["Si", "4a", 0.2242, 0.4374, 0.9765], ["Si", "4a", 0.2432, 0.0587, 0.1988], ["Si", "4a", 0.2998, 0.0404, 0.8334], ["Si", "4a", 0.3724, 0.0477, 0.6404], ["Si", "4a", 0.38, 0.4524, 0.0666], ["Si", "4a", 0.3951, 0.4584, 0.3727], ["O", "4a", 0.0314, 0.141, 0.2627], ["O", "4a", 0.0312, 0.3386, -0.0017], ["O", "4a", 0.0351, 0.3594, 0.7967], ["O", "4a", 0.0709, 0.1607, 0.514], ["O", "4a", 0.084, 0.4943, 0.7068], ["O", "4a", 0.0926, 0.0101, 0.3739], ["O", "4a", 0.1037, 0.4986, 0.6029], ["O", "4a", 0.1751, 0.4761, 0.0224], ["O", "4a", 0.1711, 0.1354, 0.6801], ["O", "4a", 0.1957, 0.3652, 0.4215], ["O", "4a", 0.2167, 0.1345, 0.9529], ["O", "4a", 0.2153, 0.3647, 0.194], ["O", "4a", 0.2201, 0.0163, 0.3463], ["O", "4a", 0.2916, 0.0007, 0.7649], ["O", "4a", 0.2943, 0.0117, 0.155], ["O", "4a", 0.3108, 0.4981, 0.0093], ["O", "4a", 0.3245, 0.3426, 0.8523], ["O", "4a", 0.3637, 0.1575, 0.371], ["O", "4a", 0.3732, 0.3522, 0.6187], ["O", "4a", 0.3807, 0.1479, 0.0887], ["O", "4a", 0.4398, -0.0013, 0.1985], ["O", "4a", 0.4428, 0.469, 0.9379], ["O", "4a", 0.4469, 0.4888, 0.3287], ["O", "4a", 0.4573, 0.4875, 0.5503]], "relaxed_in": "r²SCAN", "starting_structure": "a measured one from the Crystallography Open Database"}, "values": {"filled_shells": {"Si 3p": {"electrons_per_atom": 0.9, "centre_eV": -4.59, "lower_mark_eV": -6.8, "upper_mark_eV": -1.8}, "O 2p": {"electrons_per_atom": 5.2, "centre_eV": -2.71, "lower_mark_eV": -6.7, "upper_mark_eV": -0.5}}, "shares_within_0.3_eV_of_the_valence_band_top_percent": {"O 2p": 98, "Si 3p": 1, "the rest": 1}, "shares_within_0.3_eV_of_the_conduction_band_bottom_percent": {"Si 3p": 6, "O 2p": 2, "the rest": 92}, "shares_of_the_highest_filled_state_percent": {"O 2p": 99, "the rest": 1}, "shares_of_the_lowest_empty_state_percent": {"O 2p": 2, "the rest": 98}}, "ground_state": {"method": "r²SCAN", "program": "our DFT code", "energy_above_hull_meV_per_atom": 7, "magnetic_order": "none"}, "notes_on_the_results": {"notes": ["The rest of the states lies in shells that aren't named, such as most elements' outer s, or in no orbital, as between the atoms. At the conduction-band bottom it is so large that the named shells are a poor description.", "The remaining notes are on the crystal's structure and ground state.", "The crystal lies 7 meV per atom above another structure of this formula, a measured one (COD 9005017) in space group P3_221."]}, "run_times": {"this_property": ["Our DFT code, r²SCAN single point with density of states (72 atoms, 6×6×6 k-mesh, 12×12×12 k-mesh for the density of states): 61 min on 16 vCPUs (AMD EPYC)."]}}